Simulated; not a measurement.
{"formula": "FrSb(AsO4)2", "space_group": "P-3", "property": "relaxed structure and formation energy", "method": {"name": "r²SCAN", "program": "dft", "known_error": "On oxides and halides in our tests, it missed measured formation enthalpies by 0.07 eV per atom and volumes by 1% on average."}, "notes": ["A learned potential took the relaxation's first steps, and DFT finished it. No distortion of lower symmetry was looked for, except any that an order of spins or orbitals brings, so the crystal may be unstable against one.", "The values with spin–orbit coupling rest on a further run, with no atom moved. All the others leave it out.", "The hull is built from a list of measured and predicted phases of these elements, in the same method. Most of those were relaxed by a learned potential and then loosely by DFT, which in a few left the potential's cell as it was.", "A label such as O1 counts that element's sites, in the structure's order.", "Our list of phases has no other structure of this formula, so none was compared.", "Nearly all the compounds of Fr from which the hull is built are copies of like elements' compounds, so a missing competing phase is likelier than usual.", "Francium has no stable isotope, so this crystal is radioactive.", "The gap in r²SCAN is typically 20 to 30% too narrow, by our tests."], "values": {"formation_energy_eV_per_atom": -1.524, "energy_above_hull_meV_per_atom": 0, "band_gap_eV": 3.27, "gap_is_direct": false, "least_direct_gap_eV": 3.43, "density_g_per_cm3": 4.93, "volume_Å3_per_atom": 17.47, "magnetic_order": "none", "formation_energy_with_spin_orbit_eV_per_atom": -1.519, "band_gap_with_spin_orbit_eV": 3.2, "least_direct_gap_with_spin_orbit_eV": 3.37, "dimensions_of_bonding": 3, "is_polar": false, "nearest_neighbours_Å": {"As–O": 1.63, "Sb–O": 1.97, "Fr–O": 3.22}, "neighbours": {"Fr": "6 O at 3.22 Å [FrO₆ octahedron, angles 78 to 102°; 6 more O at 4.00 Å]", "Sb": "6 O at 1.97 Å [SbO₆ octahedron]", "As": "4 O (1 at 1.63 and 3 at 1.71 Å) [AsO₄ tetrahedron]", "O1": "1 As at 1.63 Å and 3 Fr at 3.22 Å", "O2": "1 As at 1.71 Å and 1 Sb at 1.97 Å (As–O–Sb 134°)"}, "lowest_mixture_of_other_formulas": [{"formula": "FrAs3O8", "space_group": "C2/c", "share_of_atoms": 0.6, "formation_energy_eV_per_atom": -1.439, "structure_is_by_analogy": true}, {"formula": "Fr2Sb4O11", "space_group": "C2/m", "share_of_atoms": 0.283, "formation_energy_eV_per_atom": -1.664, "structure_is_by_analogy": true}, {"formula": "SbO(AsO4)", "space_group": "P2_12_12_1", "share_of_atoms": 0.117, "formation_energy_eV_per_atom": -1.389, "structure_is_from": "the Materials Project"}], "energy_above_that_mixture_meV_per_atom": -27}, "structure": {"cell": {"a": 5.004, "c": 9.667}, "sites": [["Fr", "1a", 0, 0, 0], ["Sb", "1b", 0, 0, 0.5], ["As", "2d", "1/3", "2/3", 0.3151], ["O", "2d", "1/3", "2/3", 0.1467], ["O", "6g", 0.0317, 0.3323, 0.3793]], "relaxed_in": "r²SCAN", "before_relaxation": {"source": "a guess, made by putting other elements into another crystal's structure, with its cell estimated from like compounds, by learned potentials and a fit to DFT's volumes", "space_group": "P-3", "cell": {"a": 5.034, "c": 9.454}, "sites": [["Fr", "1a", 0, 0, 0], ["Sb", "1b", 0, 0, 0.5], ["As", "2d", "1/3", "2/3", 0.3097], ["O", "2d", "1/3", "2/3", 0.1364], ["O", "6g", 0.0291, 0.3327, 0.3755]]}}, "notes_on_the_results": {"notes": ["Through its 6 O, Sb shares corners with 6 As. Through its 4 O, As shares corners with 3 Sb. That count leaves out Fr.", "The formation energy is relative to bcc Fr (a calculated form, as the solid has never been made), rhombohedral Sb, black As (not its usual form) and O₂ molecules.", "The relaxed crystal is itself among the listed phases, one built by analogy with a form of CsSbAs₂O₈.", "No moments survive from a start with parallel spins.", "The band gap is indirect, from L to Γ. The least direct gap lies at a point near k = (0.01, 0.01, 0.18). Here k is in the reciprocal axes of the conventional cell."]}, "run_times": {"relaxation_and_ground_state": ["The learned potential PET-MAD, first guess at the structure, which DFT may not use (12 atoms): 10 s on 4 vCPUs (AMD EPYC).", "r²SCAN single point, 3 runs (12 atoms): from 6 s (32 k-points) to 22 s (48 k-points, spin-polarised) on 4 vCPUs (AMD EPYC), summing to 43 s.", "r²SCAN relaxation (12 atoms, 48 k-points, 6 steps): 29 s on 4 vCPUs (AMD EPYC).", "r²SCAN single point with band energies, 5 runs (12 atoms, 48 k-points): from 7 s (bands at 14 k-points) to 15 s (bands at 73 k-points) on 4 vCPUs (AMD EPYC), summing to 52 s.", "r²SCAN+SOC single point with band energies (12 atoms, 32 k-points, bands at 9 k-points): 19 s on 16 vCPUs (AMD EPYC).", "Together these used 14 vCPU-minutes."]}}